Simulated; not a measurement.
{"step": "ring-C6* → chain-C6*", "abbreviations": {"ring-C6": "a ring of bare carbon atoms, C6", "chain-C6": "a chain of bare carbon atoms, C6"}, "face": "RuAl(100)", "about": "Part of a survey of atoms and small clusters of C, B, Si and P, some with N or O, which a precursor or co-reactant might leave in the thermal atomic layer deposition of RuAl on itself. The slab was cut from the crystal at rev-vdW-DF2's lattice (a = 2.993 Å), and is 8.8 Å thick, with its lowest 57% of atoms held and Al outermost. In rev-vdW-DF2 it had the lowest surface energy of 8 endings of 5 low-index faces that aren't polar, each in its smallest cell, at chemical potentials midway between those of the film's equilibria with its two neighbouring solids. In rev-vdW-DF2's tests of this slab with Cl, CO and an adatom, a finer k-mesh than the energies' moved an energy of adsorption by up to 0.02 eV (0.9%), a wider cell (where the site was the same) by 0.02 eV (0.9%), and more held layers by 0.02 eV (1.2%), where the percentages are of those energies' mean size.", "method": "Plane-wave PAW DFT in our DFT code. rev-vdW-DF2 made the structures and vibrations, from starts that learned potentials proposed, and r²SCAN+rVV10, optB88-vdW and RPBE are single points on those structures. optB88-vdW is close kin to rev-vdW-DF2, so their agreement shows little, and RPBE has no dispersion, so it binds large fragments too weakly. A star marks what is adsorbed. Each fragment is alone in its cell on a clean face, where a film that grows is crowded and rough. Energies are electronic, with no zero-point energy unless they say so. The slab is Al48Ru36, with its lowest 48 atoms held, in a cell of 1.07 nm² by 25 Å, with a dipole correction. Its k-mesh is 2×2 shifted for structures and 3×3 for energies, which are extrapolated from a Gaussian smearing of 0.2 eV. Each energy had a search for lower electronic states. rev-vdW-DF2's also tested for a magnet, and the other methods have spin only where it found one. Wavenumbers are with the slab held still, so by the reduced mass the stretch of a bond to one of its atoms is too low, by up to about half where that atom is much the lighter. Reactants and products are each at their lowest found, and apart, from runs that aren't among those timed here. Atoms count as bonded within 1.22 times the sum of their covalent radii plus 0.1 Å, and hollows of different stacking aren't told apart.", "search": "The learned potential PET-MAD began 18 scans and 40 guesses with the bonds half made, and refined the lowest, which it also tried at 24 other places. Another learned potential climbed from 32 copies of the lowest tops. DFT tried 3 of the lowest paths, and a lower one may exist. Moves between sites and conformers are taken to be faster than the step. One calculator jumped between all these structures, which is the likely cause of any warning on its trajectory's energy.", "known_errors": ["Against 15 barriers of small molecules on Ru, Rh, Ir and NiAl, derived from measurements (three are those of functionals that match molecular beams, one of them RPBE), the mean absolute error was 0.41 eV (46% of the mean size) in rev-vdW-DF2, 0.50 (55%) in r²SCAN+rVV10, 0.35 (39%) in optB88-vdW and 0.16 (18%) in RPBE. On average rev-vdW-DF2 put the 7 from the gas 0.56 eV (77%) too low, the 5 splittings on the surface 0.29 eV (31%) too low and the 3 recombinations 0.28 eV (22%) too high. In rev-vdW-DF2, 29 differences between them of over 0.2 eV (0.87 on average) were 58% off, and 86% had the right sign. So rev-vdW-DF2 missed our pass mark (0.2 eV and 25%, with differences under 50% off and 85% right in sign). RPBE met it. Trends between faces are barely tested. No measured case had a halogen, a precursor or a large ligand, or was on Mo or a silicide.", "No measured case had B, Si, P, a bare cluster or a C–C scission, and the error in an energy of formation grows with each atom.", "A random 162 steps were searched again on PET-MAD alone, about three times as hard and from another seed. In rev-vdW-DF2 its top was over 0.1 eV lower (about 14% of a typical barrier) in 24, and that much higher in 11. Only 10 of the lower ones were converged saddles that lead to the products, and those were at most 0.5 eV lower.", "As a test of the program alone, VASP made r²SCAN+rVV10 single points on the same structures for 1099 steps of smaller fragments without spin. Its barriers differed from our DFT code's by a mean 0.004 eV (0.6% of their mean size), and by at most 0.03."], "outcome": "The top is a saddle that was converged on DFT's forces, with a negative curvature along its mode. DFT relaxations from its two sides gave the structures before and after it. Those could stop at 0.05 eV/Å, so either may be a shelf and no true minimum.", "top_above_the_reactants_eV": {"rev-vdW-DF2": 0.39, "r²SCAN+rVV10": 0.6, "optB88-vdW": 0.23, "RPBE": 0.22, "range": "0.38 eV, 106% of their mean size (0.37 eV without RPBE)"}, "reaction_energy_eV": {"rev-vdW-DF2": -1.58, "r²SCAN+rVV10": -1.59, "optB88-vdW": -1.85, "RPBE": -2.04, "range": "0.46 eV, 26% of their mean size (0.27 eV without RPBE)", "signs": "agree"}, "rates": {"about": "By transition-state theory, at kT/h over the highest in free energy of the top and the two sides, with no tunnelling, diffusion or count of equivalent paths. Where two fragments meet, a constant is per site, and is to be multiplied by both coverages. The adsorbate's atoms vibrate harmonically on a rigid slab, with imaginary modes and those under 50 cm⁻¹ raised to that, which understates the entropy of what is loosely bound.", "°C": [200, 300, 400], "forward": {"rev-vdW-DF2_zero_point_change_to_the_top_eV": -0.07, "rev-vdW-DF2_prefactor_over_the_top_at_300_°C_per_s": "8.6e+12", "log10_rate_constant_per_s": {"rev-vdW-DF2": [9.4, 10.1, 10.6], "r²SCAN+rVV10": [7.2, 8.3, 9.0], "optB88-vdW": [11.1, 11.5, 11.7], "RPBE": [11.2, 11.6, 11.8], "range": [4.0, 3.3, 2.8], "range_without_RPBE": [3.9, 3.2, 2.7]}}, "backward": {"rev-vdW-DF2_zero_point_change_to_the_top_eV": -0.04, "rev-vdW-DF2_prefactor_over_the_top_at_300_°C_per_s": "4.7e+11", "log10_rate_constant_per_s": {"rev-vdW-DF2": [-8.8, -5.3, -2.8], "r²SCAN+rVV10": [-11.1, -7.1, -4.4], "optB88-vdW": [-9.9, -6.2, -3.6], "RPBE": [-11.8, -7.8, -4.9], "range": [3.0, 2.5, 2.1], "range_without_RPBE": [2.3, 1.8, 1.6]}}}, "in_rev-vdW-DF2": {"apart": {"ring-C6*": "C to 2 Al (×2); C to 2 Al and 1 Ru (×2)", "chain-C6*": "C to 2 Al (×2); C to 1 Al (×2)"}, "along_the_path": {"before": {"eV_against_the_top_on_the_structures_mesh": -0.19, "parting_C5–C6_Å": 1.53, "bonded": "C to 1 Al (×2); C to 2 Al (×4)"}, "top": {"eV_against_the_top_on_the_structures_mesh": 0.0, "parting_C5–C6_Å": 1.93, "bonded": "C to 1 Al (×2); C to 2 Al (×4)"}, "after": {"eV_against_the_top_on_the_structures_mesh": -0.66, "parting_C5–C6_Å": 3.1, "bonded": "C to 1 Al (×2); C to 2 Al (×4)"}}, "at_the_top": {"bonds_to_the_slab_Å": {"C1–Al(s)": [2.07], "C2–Al(s)": [2.17, 2.39], "C3–Al(s)": [2.17, 2.39], "C4–Al(s)": [2.07], "C5–Al(s)": [2.21, 2.26], "C6–Al(s)": [2.21, 2.26]}, "own_bonds_Å": {"C1–C2": 1.41, "C2–C3": 1.5, "C3–C4": 1.41, "C4–C5": 1.33, "C1–C6": 1.33, "C5–C6": 1.93}, "bader_charge_e": -3.37, "bader_charges_e": {"C1": -0.49, "C2": -0.57, "C3": -0.57, "C4": -0.49, "C5": -0.63, "C6": -0.63}, "work_function_eV": {"clean": 3.36, "with_it": 4.35}, "largest_move_of_a_slab_atom_Å": 0.34, "wavenumbers_cm-1": "421i 160 189 255 294 329 333 413 451 549 612 629 653 843 1019 1056 1457 1483", "structure_Å": "C1 0.00 0.00 1.93; C2 -1.16 -0.75 1.68; C3 -2.41 0.08 1.68; C4 -2.16 1.44 1.93; C5 -1.18 2.31 1.71; C6 0.42 1.24 1.71; Al(s) 0.28 -0.08 -0.11; Al(s) -1.36 -2.37 0.25; Al(s) -3.83 -0.73 0.25; Al(s) -2.35 1.67 -0.11; Al(s) -0.73 3.89 0.24; Al(s) 1.71 2.26 0.24"}}, "run_times": ["a search for a fragment's poses with the learned potential PET-MAD (90 atoms): 531 s on 16 vCPUs (Intel Xeon).", "a search for a step's saddles with the learned potential PET-MAD (90 atoms): 409 s on 16 vCPUs (AMD EPYC).", "rev-vdW-DF2 search for a saddle and its ends in our DFT code, with the learned potential PET-MAD choosing the steps, 2 runs (90 atoms): 273 to 457 s each on 16 vCPUs (AMD EPYC).", "rev-vdW-DF2 relaxation of a slab in our DFT code (84 atoms): 28 s on 16 vCPUs (AMD EPYC).", "rev-vdW-DF2 single point on a slab in our DFT code, with a search for lower electronic states, 3 runs (84 to 90 atoms): 19 to 351 s each on 16 vCPUs (AMD EPYC).", "r²SCAN+rVV10 single point on a slab in our DFT code, with a search for lower electronic states, 2 runs (84 to 90 atoms): 89 to 118 s each on 16 vCPUs (AMD EPYC).", "optB88-vdW single point on a slab in our DFT code, with a search for lower electronic states, 2 runs (84 to 90 atoms): 37 to 42 s each on 16 vCPUs (AMD EPYC).", "RPBE single point on a slab in our DFT code, with a search for lower electronic states, 2 runs (84 to 90 atoms): 21 to 60 s each on 16 vCPUs (AMD EPYC, Intel Xeon).", "searches for saddles and their ends with a learned potential, and not DFT (90 atoms): 17 s on one shared H100.", "rev-vdW-DF2 force constants of an adsorbate by finite differences in our DFT code (90 atoms): 428 s on 16 vCPUs (AMD EPYC)."]}